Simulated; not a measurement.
{"title": "A matched pair for the selective deposition of Al: AlH₃(NMe₃), with BuSH as the inhibitor, on Ru(0001) and on SiO₂", "precursor": "AlH₃(NMe₃) [trihydrido(trimethylamine)aluminium]", "inhibitor": "BuSH [butanethiol]", "co-reactant": "H₂ [hydrogen]", "series": ["Selective deposition: each precursor, after BuSH [butanethiol], on two surfaces. The first is bare Ru(0001), and the second is amorphous SiO₂ with 4.1 OH per nm²"], "method": "Plane-wave PAW DFT, on periodic slabs. Learned potentials quenched any glass and proposed the poses and paths, and r²SCAN+rVV10 refined the lowest, so it gives the structures, bond lengths and charges. The other functionals' energies are single points on those structures, with hybrids only where the slab has a gap. A lower pose or path may exist, and only a few sorts of first reaction were searched. On a layer those were up to three sorts at what is left of the surface, and one attack on the inhibitor.", "known_errors": "Such calculations failed our test of whether they predict a measured selectivity. A kinetic rule, which we fixed beforehand, turned their energies into a call of growth on one surface, on the other, or with no selectivity. It was right for 22 of 50 published cases (44%), where always saying “no selectivity” is right for 25. Of the 25 selective cases it got 6 and had 3 backwards, and it called 9 of the other 25 selective. Where all the functionals agreed it was right for 19 of 38. On 24 further cases it got 11, as does that same guess. This tests the slabs, the energies and that rule together, and says nothing of any one energy's accuracy. The simpler comparisons of rates that are given here weren't tested themselves, and neither they nor the methods' agreement should be read as a forecast of whether or where a film grows. Each surface is one small, ideal patch, which is taken to stay as it is. A rate is that of the most reactive site that was found, however scarce, so a face with few such sites can seem as reactive as one with many. Steps, grain boundaries, dirt, later reactions, the precursor's decomposition in the gas and the growth of nuclei are left out, so a ratio of first steps' rates isn't a film's selectivity. This method's transition states missed our check against measurements: r²SCAN+rVV10 put 18 of 19, mostly of small molecules on silicon and metals, lower against the gas than experiments do, and was off by 0.38 eV on average (76% of their mean size, or 3.7 decades in a rate at 250 °C), and rev-vdW-DF2 by 0.30 eV (59%). A second check judged r²SCAN+rVV10's mean errors by pass marks that we fixed beforehand. Its measurements are mostly of small molecules, and its desorptions mostly of weakly bound ones, near 200 K. The 55 free-energy barriers to desorption from metals were 22% off, mostly too high, which passes, but is no better than guessing one value for all (rev-vdW-DF2 was 30% off, mostly too low, and misses). Without Au and Ag r²SCAN+rVV10's error is 32%, which would miss. The 31 on bare oxides and graphite were 18% off, which passes (rev-vdW-DF2 was 29% off, and misses). The 20 prefactors of desorption were 1.5 decades off, mostly too high, which only just passes, but is no better than guessing one value for all. The 16 free-energy barriers to a first reaction on metals were 26% off, mostly too low, which misses (rev-vdW-DF2 was 26% off, mostly too low, and misses). The 14 free-energy barriers to a layer's decomposition on metals were 51% off, mostly too high, which misses, and is no better than guessing one value for all (rev-vdW-DF2 was 50% off, and misses). The worst was four times too high, in a perfect layer that left its fragments no free site, and 3 more layers gave no value. The 10 chances that a precursor reacts at a collision were 4.2 decades off, too high in 8, which misses, and is no better than guessing one value for all (rev-vdW-DF2 was 4.0 decades off, too high in 8, and misses). About half of those references are our estimates from the dose that saturates a face, whereas the calculation is for its best site. The 12 chances that H₂ or CH₄ reacts at a collision with a metal were 1.6 decades off, too high in 12, which passes (rev-vdW-DF2 was 1.0 decades off, too high in 10, and passes). The 43 full layers' densities were 27% off, which misses. On metals the outcome was right for 42 of 43 molecules that react on heating, and 18 of 27 that leave whole, which misses. Another 5 of its slowest cases hadn't ended. No rate was checked for a precursor of Mo, Ru or Hf, on a native oxide, or for any precursor on a layer. The SiO₂ slab isn't in its lowest form. The values here count from the slab as it was prepared, unless they say otherwise.", "definitions": "Energies are electronic ones, in eV, with no zero-point term. A binding energy, a top and a reaction energy count from the surface and the molecule apart, and are negative where they lie lower. A reaction's top is its highest saddle, or what stands in for one, and its products may lie higher still. Its barrier is that top above the whole molecule's bound state, as it's given. No barrier was searched between that state and the gas or a path's start, so the desorption barrier is taken as the binding's size. A reaction's values are those of the site where its path was followed, and its product may lie lower at another. A table of the fastest reaction's rates takes each method's own fastest at each temperature. But on a layer each reaction's way in from the gas was followed too, and gives the top where it's the harder step. A layer's loss counts from the intact layer, with any co-reactant apart. It's that of one of the better-held molecules, so a weaker one may go sooner, and the last ones later. A method that has no value for it is given r²SCAN+rVV10's in the fates. Those and the uptakes are a freshly dosed layer's, before any co-reactant. A star marks what is bound to the surface, and ·H a molecule or ligand that has taken up a hydrogen.", "rates": {"about": "Rates are by transition-state theory, from each named method's energies on r²SCAN+rVV10's structures, with a value for each temperature. The spread is the range of the methods' logarithms. rev-vdW-DF2 and optB88-vdW are close kin, so their agreement shows little. Gases are ideal, with their translation, rigid rotation, symmetry number and spin. Calculated vibrations are r²SCAN+rVV10's harmonic ones, of the whole molecule and of the surface's light atoms that it engages. A small imaginary one counts as real, and any under 50 cm⁻¹ is raised to that. Estimated vibrations come from a rule of ours, which turns a gas's rigid motions into soft vibrations and is fitted to calculated ones, so their prefactors are only typical ones. On 919 calculated states, most of them outside that fit, it misses the free energy's thermal part by 12% on average (about 13-fold in a rate at 280 °C), and by far more with bulky ligands, so it's shifted to match a like calculated state where there is one. For a bulky precursor that is bonded or reacting on an insulator's layer, that shift instead comes from fits of ours to how tightly its structure is held, made on about 4,000 calculated states. With each face left out in turn, they miss those states' thermal part by 5% on average (about threefold in a rate at 250 °C). They're less sure in the most crowded states, and at a top that is no saddle. On a conductor's layer the same fits are used, and are less sure, since they were made on insulators. They're corrected there by half of their mean miss on the clean face, for that precursor or else for others. Every site is taken to cover 0.2 nm², to match the calculated one, to ignore its neighbours and to trap each molecule that strikes it while it's empty. Desorption follows from that by detailed balance. “At once” marks a constant over kT/h, about 10¹³ s⁻¹, where this theory fails and no spread is given. A reaction's rate is how fast an unreacted site is converted for good, if that were its only reaction. A product can fall back until its by-product leaves, or until a further step uses it up, which is assumed to take a second. Only the time that a site spends unreacted is counted, so a rate can exceed that step's. A reaction with no barrier, whose product lies below the bound molecule, is taken straight from the gas, with no wait as that molecule, so its rate is an upper limit. A layer's group that leaves as a molecule counts as lost only once it's in the gas. An H atom that splits off an arriving molecule on a metal is assumed not to return. The rate includes the wait for a molecule, so it can't exceed the collisions, and methods that all reach that limit may still differ on the barrier. Tunnelling, other conformers and a weakly bound molecule's free gliding are left out, so the spread isn't the whole error. These are single steps on an ideal face, and not rates of growth.", "celsius": [150, 250, 350], "pressures_Pa": {"precursor": 10, "inhibitor": 100, "co-reactant": 100}}, "surfaces": {"Ru(0001)": {"is": "bare Ru(0001)", "work_function_eV": {"r²SCAN+rVV10": 5.15}}, "SiO₂": {"is": "amorphous SiO₂ with 4.1 OH per nm²", "note": "This is one patch of 1.5 nm² of one glass, whose sites differ from each other and from other patches'. It has strained small rings, and hollows about 5 Å deep.", "slab's_band_edges_from_the_vacuum_eV": {"r²SCAN+rVV10": {"highest_filled": -8.15, "lowest_empty": -1.93}, "HSE06-D3(BJ)": {"highest_filled": -9.09, "lowest_empty": -1.75}}}}, "precursor_on_the_clean_surfaces": {"Ru(0001)": {"cell": "1.01 nm², 64 atoms before the gas, 3×3 k-points and 510 eV", "whole_molecule": {"held_by": "3 bonds between its Al and the face's Ru and 3 bonds between its H and the face's Ru", "shortest_distances_Å": {"its Al to the face's Ru": 2.42, "its H to the face's Ru": 1.69}, "its_most_stretched_bond": "Al–H, by 16%", "bader_charge_of_the_bound_molecule_e": 0.85, "binding_energy_eV": {"r²SCAN+rVV10": -4.69, "rev-vdW-DF2": -4.09, "optB88-vdW": -3.89, "spread": "0.80 eV (17%)"}, "vibrations": "calculated", "desorption": {"log10_prefactor_per_second_at_250_C": 17.5, "log10_rate_constant_per_second": {"r²SCAN+rVV10": [-37.2, -26.7, -19.7], "rev-vdW-DF2": [-30.0, -20.9, -14.8], "optB88-vdW": [-27.6, -19.0, -13.1], "spread": [9.6, 7.7, 6.6]}}}, "fastest_reaction_by_r²SCAN+rVV10_at_250_C": {"equation": "AlH₃(NMe₃) → AlH₂(NMe₃)* + H*", "doubts": ["Some of these results are doubtful; see the notes after them."], "sort": "scission of its Al–H bond", "lengths_at_its_top_Å": {"Al–H, parting": 2.52}, "bader_charge_of_the_gas's_atoms_at_its_end_e": 0.9, "barrier_eV": {"r²SCAN+rVV10": 0.11, "rev-vdW-DF2": 0.1, "optB88-vdW": 0.12, "spread": "0.02 eV (18%)"}, "top_eV": {"r²SCAN+rVV10": -4.58, "rev-vdW-DF2": -3.99, "optB88-vdW": -3.77, "spread": "0.81 eV (18%)"}, "reaction_energy_eV": {"r²SCAN+rVV10": -4.67, "rev-vdW-DF2": -4.09, "optB88-vdW": -3.85, "spread": "0.82 eV (18%)"}, "vibrations": "calculated", "log10_prefactor_per_second_at_250_C": 13.7, "notes_on_the_results": {"doubts": ["By r²SCAN+rVV10 at 250 °C its H could return within a second, so its rate holds only if that H is carried off."]}}}, "SiO₂": {"cell": "1.45 nm², 101 atoms before the gas, 1×1 k-points and 540 eV", "whole_molecule": {"held_by": "2 dihydrogen bonds between its H and the face's H", "shortest_distances_Å": {"its H to the face's H": 1.48}, "bader_charge_of_the_bound_molecule_e": 0.13, "binding_energy_eV": {"r²SCAN+rVV10": -1.17, "rev-vdW-DF2": -1.14, "optB88-vdW": -1.37, "HSE06-D3(BJ)": -1.29, "ωB97M-V": -1.14, "spread": "0.23 eV (20%)"}, "vibrations": "calculated", "desorption": {"log10_prefactor_per_second_at_250_C": 16.8, "log10_rate_constant_per_second": {"r²SCAN+rVV10": [6.8, 8.4], "rev-vdW-DF2": [4.8, 7.1, 8.6], "optB88-vdW": [2.0, 4.9, 6.8], "HSE06-D3(BJ)": [3.0, 5.7, 7.4], "ωB97M-V": [4.8, 7.1, 8.6]}}}, "fastest_reaction_by_r²SCAN+rVV10_at_250_C": {"equation": "O–H* + AlH₃(NMe₃) → O–AlH₂(NMe₃)* + H₂", "sort": "exchange of its H with the face's O–H", "lengths_at_its_top_Å": {"O–H, parting": 1.19, "Al–H, parting": 1.77, "H–H, forming": 1.06, "Al–O, forming": 2.05}, "barrier_eV": {"r²SCAN+rVV10": 0.42, "rev-vdW-DF2": 0.45, "optB88-vdW": 0.47, "HSE06-D3(BJ)": 0.52, "ωB97M-V": 0.57, "spread": "0.15 eV (36%)"}, "top_eV": {"r²SCAN+rVV10": -0.75, "rev-vdW-DF2": -0.7, "optB88-vdW": -0.9, "HSE06-D3(BJ)": -0.76, "ωB97M-V": -0.58, "spread": "0.32 eV (43%)"}, "reaction_energy_with_the_by_product_in_the_gas_eV": {"r²SCAN+rVV10": -2.27, "rev-vdW-DF2": -2.23, "optB88-vdW": -2.45, "HSE06-D3(BJ)": -2.25, "ωB97M-V": -2.21, "spread": "0.24 eV (11%)"}, "desorption_barrier_of_the_by_product_eV": {"r²SCAN+rVV10": 0.07, "rev-vdW-DF2": 0.07, "optB88-vdW": 0.1, "HSE06-D3(BJ)": 0.09, "ωB97M-V": 0.08, "spread": "0.03 eV"}, "vibrations": "calculated", "log10_prefactor_per_second_at_250_C": 11.8}, "log10_rate_of_the_fastest_reaction_per_site_per_second": {"rev-vdW-DF2": [4.2], "ωB97M-V": [4.2, 3.6]}, "other_reactions": [{"equation": "AlH₃(NMe₃) → AlH₃* + NMe₃", "doubts": ["Some of these results are doubtful; see the notes after them."], "r²SCAN+rVV10": {"reaction_energy_with_the_by_product_in_the_gas_eV": 0.27}, "notes_on_the_results": {"doubts": ["Its saddle is very loose, or another motion's."]}}]}}, "inhibitor_on_the_clean_surfaces": {"Ru(0001)": {"cell": "1.01 nm², 64 atoms before the gas, 3×3 k-points and 510 eV", "whole_molecule": {"held_by": "2 bonds between its S and the face's Ru", "shortest_distances_Å": {"its S to the face's Ru": 2.3}, "bader_charge_of_the_bound_molecule_e": -0.01, "binding_energy_eV": {"r²SCAN+rVV10": -2.08, "rev-vdW-DF2": -1.77, "optB88-vdW": -1.71, "spread": "0.37 eV (18%)"}, "vibrations": "calculated", "desorption": {"log10_prefactor_per_second_at_250_C": 18.3, "log10_rate_constant_per_second": {"r²SCAN+rVV10": [-5.8, -1.2, 1.9], "rev-vdW-DF2": [-2.1, 1.8, 4.5], "optB88-vdW": [-1.4, 2.4, 4.9], "spread": [3.6, 3.0]}}}, "fastest_reaction_by_r²SCAN+rVV10_at_250_C": {"equation": "BuSH → SBu* + H*, by S–H scission", "sort": "scission of its S–H bond", "lengths_at_its_top_Å": {"S–H, parting": 1.4}, "bader_charge_of_the_gas's_atoms_at_its_end_e": -0.54, "barrier_eV": {"r²SCAN+rVV10": 0.12, "rev-vdW-DF2": 0.13, "optB88-vdW": 0.14, "spread": "0.02 eV (17%)"}, "top_eV": {"r²SCAN+rVV10": -1.96, "rev-vdW-DF2": -1.64, "optB88-vdW": -1.57, "spread": "0.39 eV (20%)"}, "vibrations": "calculated", "log10_prefactor_per_second_at_250_C": 12.3}, "log10_rate_of_the_fastest_reaction_per_site_per_second": {"r²SCAN+rVV10": [5.4, 5.4, 5.3], "rev-vdW-DF2": [5.4, 5.4, 5.3], "optB88-vdW": [5.4, 5.4, 5.3], "spread": [0.0, 0.0, 0.0]}, "other_reactions": [{"equation": "BuSH → C₄H₉S* + H*, by C–H scission", "doubts": ["Some of these results are doubtful; see the notes after them."], "notes_on_the_results": {"doubts": ["Its reaction energy is that of a lower form of the product, to which no way was calculated."]}}]}, "SiO₂": {"cell": "1.45 nm², 101 atoms before the gas, 1×1 k-points and 540 eV", "whole_molecule": {"held_by": "2 hydrogen bonds between its S and the face's H", "shortest_distances_Å": {"its S to the face's H": 2.17}, "bader_charge_of_the_bound_molecule_e": 0.09, "binding_energy_eV": {"r²SCAN+rVV10": -0.94, "rev-vdW-DF2": -0.9, "optB88-vdW": -1.14, "HSE06-D3(BJ)": -1.03, "ωB97M-V": -0.94, "spread": "0.24 eV (26%)"}, "vibrations": "calculated", "desorption": {"log10_prefactor_per_second_at_250_C": 17.4, "log10_rate_constant_per_second": {"r²SCAN+rVV10": [7.6, 9.5, 10.8], "rev-vdW-DF2": [8.1, 9.9, 11.1], "optB88-vdW": [5.2, 7.5, 9.1], "HSE06-D3(BJ)": [6.5, 8.6, 10.0], "ωB97M-V": [7.6, 9.5, 10.8], "spread": [2.9, 2.4, 2.0]}}}, "fastest_reaction_by_r²SCAN+rVV10_at_250_C": {"equation": "OH* + BuSH → SBu* + H₂O", "sort": "condensation of its S–H with the face's O–H group", "lengths_at_its_top_Å": {"S–H, parting": 1.68, "Si–O, parting": 1.74, "H–O, forming": 1.16, "Si–S, forming": 2.47}, "barrier_eV": {"r²SCAN+rVV10": 1.61, "rev-vdW-DF2": 1.58, "optB88-vdW": 1.62, "HSE06-D3(BJ)": 1.64, "ωB97M-V": 1.73, "spread": "0.15 eV (9%)"}, "top_eV": {"r²SCAN+rVV10": 0.67, "rev-vdW-DF2": 0.68, "optB88-vdW": 0.47, "HSE06-D3(BJ)": 0.61, "ωB97M-V": 0.79, "spread": "0.32 eV (48%)"}, "desorption_barrier_of_the_by_product_eV": {"r²SCAN+rVV10": 0.2, "rev-vdW-DF2": 0.06, "optB88-vdW": 0.13, "HSE06-D3(BJ)": 0.06, "ωB97M-V": 0.17, "spread": "0.14 eV (70%)"}, "vibrations": "calculated", "log10_prefactor_per_second_at_250_C": 11.9}, "log10_rate_of_the_fastest_reaction_per_site_per_second": {"r²SCAN+rVV10": [-8.5, -7.0, -5.9], "rev-vdW-DF2": [-8.6, -7.1, -6.0], "optB88-vdW": [-6.6, -5.1], "HSE06-D3(BJ)": [-7.8, -6.4, -5.4], "ωB97M-V": [-10.0, -8.1, -6.9]}, "other_reactions": [{"equation": "BuSH → SBu* + H*, by S–H scission, opening one of the face's Si–O bonds", "notes_on_the_results": {"doubts": ["At 250 °C its product mostly falls back.", "A path with a saddle 0.12 eV lower was passed over, for its poorer product or its other stages."]}}]}}, "inhibitor_layers": {"Ru(0001)": {"form": "a layer of C₄H₉S from BuSH, held by S–Ru bonds (BuSH → C₄H₉S* + ½ H₂)", "molecules_in_the_cell": 9, "molecules_per_nm2": 5.7, "height_Å": 7.7, "bonds_to_the_face": {"S–Ru": {"for_each_molecule": 2.8, "mean_Å": 2.37}}, "share_of_the_face_hidden_from_above": 0.99, "widest_opening_from_above_Å": 0.2, "widest_opening_with_one_missing_Å": 2.3, "energy_of_adding_the_first_eV": {"r²SCAN+rVV10": -2.93, "rev-vdW-DF2": -2.64, "optB88-vdW": -2.6, "spread": "0.33 eV (11%)"}, "loss_by_heat": {"equation": "C₄H₉S* → C₄H₉* + S*", "doubts": ["Some of these results are doubtful; see the notes after them."], "top_eV": {"r²SCAN+rVV10": 0.73, "rev-vdW-DF2": 0.67, "optB88-vdW": 0.7, "spread": "0.06 eV (8%)"}, "reaction_energy_eV": {"r²SCAN+rVV10": 0.16, "rev-vdW-DF2": 0.11, "optB88-vdW": 0.09, "spread": "0.07 eV (44%)"}, "vibrations": "calculated and estimated", "log10_rate_of_crossing_its_top_per_molecule_per_second": {"r²SCAN+rVV10": [4.7, 6.3, 7.4], "rev-vdW-DF2": [5.4, 6.8, 7.8], "optB88-vdW": [5.0, 6.5, 7.6], "spread": [0.7, 0.5, 0.4]}, "notes_on_the_results": {"doubts": ["By r²SCAN+rVV10 at 250 °C its product mostly falls back, so its rate of crossing is an upper limit on its decomposing by this path.", "In C₄H₉S* → C₄H₉* + S* nothing was followed to the gas. Its products were reached by no joined path, and may still lie far above their lowest places. So the molecule may decompose nearly as fast as it crosses that top.", "Its reaction energy is that of a lower form of the product, to which no way was calculated.", "The layer is crowded, in that its weakest molecule gains 1.0 eV less than a lone one in r²SCAN+rVV10. Any one molecule's loss can relieve that, so a fast loss may only thin the layer.", "Some states of C₄H₉S* → C₄H₈ + SH* were found at another of the layer's molecules than its first path, so the atoms that are listed for those may be a bystander's."]}}, "loss_by_H₂": {"equation": "C₄H₉S* + H₂ → BuSH + H*", "doubts": ["Some of these results are doubtful; see the notes after them."], "top_eV": {"r²SCAN+rVV10": 0.68, "rev-vdW-DF2": 0.72, "optB88-vdW": 0.76, "spread": "0.08 eV (12%)"}, "note": "In r²SCAN+rVV10 its top is crossed far faster than this, and the rate is set by the escape of what leaves.", "reaction_energy_with_the_by_product_adsorbed_eV": {"r²SCAN+rVV10": 0.46, "rev-vdW-DF2": 0.58, "optB88-vdW": 0.65, "spread": "0.19 eV (41%)"}, "reaction_energy_with_the_by_product_in_the_gas_eV": {"r²SCAN+rVV10": 1.57, "rev-vdW-DF2": 1.49, "optB88-vdW": 1.74, "spread": "0.25 eV (16%)"}, "vibrations": "calculated", "log10_rate_per_molecule_per_second": {"r²SCAN+rVV10": [-9.5, -5.2, -2.9], "rev-vdW-DF2": [-7.8, -4.5, -2.4], "optB88-vdW": [-10.8, -6.9]}, "notes_on_the_results": {"doubts": ["Another proposed path, which might be lower, came to nothing in DFT.", "A stretch of its way has no located saddle, and a higher one may lie there.", "Its saddle is very loose, or another motion's.", "This is of H₂'s binding. No bound state of the whole molecule was found.", "The layer is crowded, in that its weakest molecule gains 1.0 eV less than a lone one in r²SCAN+rVV10. Any one molecule's loss can relieve that, so a fast loss may only thin the layer."]}}}, "SiO₂": {"form": "a layer of C₄H₉S from BuSH, held by S–Si bonds, in place of some of the face's OH (BuSH + OH* → C₄H₉S* + H₂O)", "molecules_in_the_cell": 5, "molecules_per_nm2": 3.4, "height_Å": 3.5, "bonds_to_the_face": {"S–Si": {"for_each_molecule": 1.0, "mean_Å": 2.11}}, "share_of_the_face_hidden_from_above": 0.94, "widest_opening_from_above_Å": 1.6, "widest_opening_with_one_missing_Å": 2.4, "face's_protons_left_in_the_cell": {"O–H": 1}, "energy_of_adding_the_first_eV": {"r²SCAN+rVV10": 0.24, "rev-vdW-DF2": 0.19, "optB88-vdW": 0.06, "HSE06-D3(BJ)": 0.06, "ωB97M-V": 0.2, "spread": "0.18 eV (75%)"}, "notes_on_the_results": {"doubts": ["By r²SCAN+rVV10 this form wouldn't be taken up in 100 s at 100 Pa and then stay for a second, between 100 and 300 °C, so the layer may not form.", "At 200 °C, with the inhibitor at 100 Pa and what it gives off at 0.1 Pa, this layer's free energy is about 1.7 eV a cell above that of the clean face, by r²SCAN+rVV10 and a lone molecule's thermal terms. So it would fill only with more of the inhibitor, or less of that gas."]}}}, "precursor_on_a_full_layer": {"Ru(0001)": {"note": "These take the layer as given, though r²SCAN+rVV10 doesn't show it to stay at 150 or 250 or 350 °C.", "cell": "1.57 nm², with 226 atoms in the slab and its layer, 2×2 k-points and a cutoff of 510 eV", "whole_molecule": {"held_by": "no bond or hydrogen bond, going by distances", "shortest_distances_Å": {"its Al to an inhibitor's H": 3.06}, "height_of_its_Al_above_the_undisturbed_layer's_highest_heavy_atom_Å": 2.1, "bader_charge_of_the_bound_molecule_e": 0.03, "binding_energy_eV": {"r²SCAN+rVV10": -0.32, "rev-vdW-DF2": -0.29, "optB88-vdW": -0.43, "spread": "0.14 eV (44%)"}, "vibrations": "estimated", "desorption": {"log10_rate_constant_per_second": {"r²SCAN+rVV10": ["at once", "at once", "at once"], "rev-vdW-DF2": ["at once", "at once", "at once"], "optB88-vdW": [12.6, "at once", "at once"]}}}, "fastest_reaction_by_r²SCAN+rVV10_at_250_C": {"doubts": ["Some of these results are doubtful; see the notes after them."], "sort": "scission of its Al–H bond", "barrier_eV": {"r²SCAN+rVV10": 2.2, "rev-vdW-DF2": 2.51, "optB88-vdW": 2.47, "spread": "0.31 eV (14%)"}, "top_eV": {"r²SCAN+rVV10": 1.88, "rev-vdW-DF2": 2.23, "optB88-vdW": 2.04, "spread": "0.35 eV (19%)"}, "reaction_energy_eV": {"r²SCAN+rVV10": -0.53, "rev-vdW-DF2": 0.12, "optB88-vdW": 0.23, "spread": "0.76 eV (143%)"}, "vibrations": "estimated", "log10_prefactor_per_second_at_250_C": 12.1, "notes_on_the_results": {"doubts": ["A constrained structure stands in for its transition state, so its rate is rough.", "Its top is a structure with the whole precursor held where its way in between the inhibitors was hardest in the learned potential. That top, and so the barrier, are those of getting in between the inhibitors, and not of the change in bonds.", "The search moved inhibitors by up to 2.8 Å across the face, and the energies include that. No barrier to those moves was calculated, so the layer may block more than this shows.", "Other bonds changed too, or an inhibitor was pushed up, and the energies include that."]}}, "log10_rate_of_the_fastest_reaction_per_site_per_second": {"r²SCAN+rVV10": [-24.1, -19.5, -16.4], "rev-vdW-DF2": [-28.2, -22.9, -19.2], "optB88-vdW": [-25.4, -20.6, -17.3], "spread": [4.1, 3.4, 2.8]}}, "SiO₂": "It wasn't calculated, since this layer isn't shown to stay at any of these temperatures, by any of the methods."}, "precursor_on_a_layer_with_one_molecule_missing": {"Ru(0001)": {"note": "These take the layer as given, though r²SCAN+rVV10 doesn't show it to stay at 150 or 250 or 350 °C.", "cell": "1.57 nm², with 212 atoms in the slab and its layer, 2×2 k-points and a cutoff of 510 eV", "whole_molecule": {"held_by": "no bond or hydrogen bond, going by distances", "shortest_distances_Å": {"its H to an inhibitor's H": 2.2}, "height_of_its_Al_above_the_undisturbed_layer's_highest_heavy_atom_Å": 1.2, "bader_charge_of_the_bound_molecule_e": 0.02, "binding_energy_eV": {"r²SCAN+rVV10": -0.47, "rev-vdW-DF2": -0.44, "optB88-vdW": -0.64, "spread": "0.20 eV (43%)"}, "vibrations": "estimated", "desorption": {"log10_prefactor_per_second_at_250_C": 16.4, "log10_rate_constant_per_second": {"r²SCAN+rVV10": [12.1, 12.9, "at once"], "rev-vdW-DF2": [12.5, "at once", "at once"], "optB88-vdW": [10.1, 11.3, 12.1], "spread": [2.4, null, null]}}}, "fastest_reaction_by_r²SCAN+rVV10_at_250_C": {"equation": "[C₄H₉S]* + AlH₃(NMe₃) → H* + [C₄H₉S]AlH₂(NMe₃)*, where the inhibitor's group is in square brackets, and the product has changes beyond this equation (with all the products on the surface, 1 more H parted from the Al)", "doubts": ["Its way in between the inhibitors wasn't followed all the way from the gas, and may have a higher point.", "Some of these results are doubtful; see the notes after them."], "sort": "an attack at the S that anchors the inhibitor, with a ligand going to the face's Ru", "reaction_energy_eV": {"r²SCAN+rVV10": -2.67, "rev-vdW-DF2": -2.22, "optB88-vdW": -2.21, "spread": "0.46 eV (17%)"}, "vibrations": "estimated", "notes_on_the_results": {"doubts": ["No barrier was found on the path to its product, so its rate is an upper limit.", "That nothing hinders its way from the gas is the learned potential's finding alone.", "Other bonds changed too, or an inhibitor was pushed up, and the energies include that."]}}}, "SiO₂": "It wasn't calculated, since this layer isn't shown to stay at any of these temperatures, by any of the methods."}, "comparison": {"about": "These are calculated steps on ideal slabs, and no forecast of whether or where a film grows, even where the methods agree. A rule that we built on such steps called 22 of 50 published cases of selective deposition rightly (44%), where always saying “no selectivity” gets 25. What follows comes from the same states as the rates above. The precursor's uptake is how often an empty site gains it for at least a second. Where the bound molecule stays that long, every collision is assumed to count, less any that a calculated saddle before that state turns back. Otherwise it's the collisions times the chance of its likeliest reaction that leaves its central atom there. It has a range where a product can fall back or carry that atom off, or where the whole molecule, if it ignored its neighbours, would fill most sites but leaves within a second, as the further step that uses that state up takes a second or no time. Where r²SCAN+rVV10 has a by-product leave within that second, its calculated exit is the further step, and gives no range. By our own criterion the inhibitor stays where a lone molecule takes the layer's form within 100 s at 100 Pa, and then can't return to the gas within a second. A form that loses an H to a metal, or an acidic one to a bare metallic nitride's N or a metal's adsorbed O (whose hop to the metal is assumed), stays instead unless it's over 0.2 eV uphill in free energy, with that H adsorbed or gone as H₂ at 0.1 Pa, and always where we lack the H's energy. The layer is then taken to be complete, unless heat removes one of its molecules, or takes one over the top of a scission on a metal (other than a β hydrogen's), within a second, which may only thin it, and the precursor then has no rate. Nor has it where a form that wouldn't last crosses such a top, or loses one of two fragments other than H, sooner than it returns to the gas. Otherwise, where no form stays the surface is taken to be clean, though a few molecules may still break there, and where only another form does, whose layer wasn't calculated, the precursor has no rate. A layer is full by our own cut-off on what a further molecule gains, and a missing molecule's site is as it was before the inhibitor came. Further bonds, cross-links and reactions of a molecule's leftover ligands are left out, and only a few sorts of loss were searched. A form that has given off a by-product is assumed not to return, though on a hydroxylated oxide it might, by taking a neighbouring OH's proton.", "the_inhibitor's_fate": {"Ru(0001)": {"r²SCAN+rVV10": ["thins or decomposes", "thins or decomposes", "thins or decomposes"], "rev-vdW-DF2": ["thins or decomposes", "thins or decomposes", "thins or decomposes"], "optB88-vdW": ["thins or decomposes", "thins or decomposes", "thins or decomposes"]}, "SiO₂": {"r²SCAN+rVV10": ["reacts too slowly to stay", "reacts too slowly to stay", "reacts too slowly to stay"], "rev-vdW-DF2": ["reacts too slowly to stay", "reacts too slowly to stay", "reacts too slowly to stay"], "optB88-vdW": ["reacts too slowly to stay", "reacts too slowly to stay", "reacts too slowly to stay"], "HSE06-D3(BJ)": ["reacts too slowly to stay", "reacts too slowly to stay", "reacts too slowly to stay"], "ωB97M-V": ["reacts too slowly to stay", "reacts too slowly to stay", "reacts too slowly to stay"]}}, "log10_of_the_precursor's_uptake_on_Ru(0001)_over_that_on_SiO₂": {"without the inhibitor": {"r²SCAN+rVV10": [0.0, 0.0, 0.1], "rev-vdW-DF2": [0.0, 0.0, 0.2], "optB88-vdW": [0.0, 0.0, 0.0], "spread": [0.0, 0.0, 0.2]}}, "at_250_C": {"the inhibitor": "By r²SCAN+rVV10, on Ru(0001) the inhibitor thins or decomposes, and on SiO₂ it reacts too slowly to stay. On Ru(0001) heat breaks up a better-held molecule of the layer in very roughly 10^-6 s (C₄H₉S* → C₄H₉* + S*, +0.2 eV), though its fragments may rejoin. What that leaves can differ from the calculated gap.", "without the inhibitor": "By r²SCAN+rVV10, on Ru(0001) the precursor binds by 4.7 eV and stays, and is assumed to be taken up at every collision, which is an upper limit, as any barrier on its way in is left out. On SiO₂ the precursor is taken up by reacting (O–H* + AlH₃(NMe₃) → O–AlH₂(NMe₃)* + H₂), at about 10^4 s⁻¹. Its calculated uptake is within tenfold on the two by all 3 methods. It's over 1 s⁻¹ on both by all 3 methods."}}}